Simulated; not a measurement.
{"formula": "K2CoP4O12", "space_group": "Cc", "property": "band gap and magnetic moments under pressure", "method": {"name": "r²SCAN+U (U = 2.3 eV on Co), from cells of slightly less and more volume with the shape and atoms relaxed, at 0 K", "program": "dft", "known_error": "In our tests of r²SCAN on nine mostly stiff crystals without moments, the gap's dE/d ln V was on average 1.0 eV from the measured one and its dE/dP 7 meV per GPa, though a soft crystal's error per GPa can be many times that, and those tests say nothing of a magnet's slopes."}, "notes": ["The remaining notes are on the crystal's structure and ground state.", "In our tests on oxides, the gap in r²SCAN with a U missed measured ones by 0.5 eV on average, and was about as often too wide as too narrow.", "r²SCAN+U can choose the wrong magnetic order, or give one to a crystal that really has none."], "caution": "Some of these results are doubtful; see the notes after them.", "values": {"gap_slope_with_pressure_meV_per_GPa": -15.8, "gap_slope_with_log_volume_eV": 0.61, "least_direct_gap_slope_with_log_volume_eV": 0.6, "log_moment_slope_with_log_volume": 0.0, "hydrostatic_bulk_modulus_GPa": 38.5}, "structure": {"cell": {"a": 11.153, "b": 12.596, "c": 7.635, "beta": 103.28}, "sites": [["K", "4a", 0, 0.1259, 0], ["K", "4a", 0.2036, 0.3653, 0.8429], ["Co", "4a", 0.371, 0.1545, 0.1748], ["P", "4a", 0.0344, 0.1597, 0.4956], ["P", "4a", 0.1892, 0.3108, 0.3463], ["P", "4a", 0.2626, 0.0752, 0.7612], ["P", "4a", 0.4814, 0.0782, 0.6055], ["O", "4a", 0.0041, 0.2364, 0.6284], ["O", "4a", 0.0867, 0.2204, 0.3428], ["O", "4a", 0.1038, 0.4098, 0.2634], ["O", "4a", 0.1508, 0.0902, 0.5912], ["O", "4a", 0.2433, 0.1437, 0.9122], ["O", "4a", 0.2568, 0.3396, 0.5294], ["O", "4a", 0.2608, 0.2796, 0.2105], ["O", "4a", 0.2747, 0.0421, 0.2838], ["O", "4a", 0.3762, 0.125, 0.6943], ["O", "4a", 0.4412, 0.4164, 0.8989], ["O", "4a", 0.4694, 0.0387, 0.0789], ["O", "4a", 0.4905, 0.1504, 0.4536]], "relaxed_in": "r²SCAN+U (U = 2.3 eV on Co)", "starting_structure": "a calculated one from the Materials Project"}, "ground_state": {"method": "r²SCAN+U", "program": "dft", "energy_above_hull_meV_per_atom": 5, "band_gap_eV": 3.88, "magnetic_order": "ferromagnetic", "kind_of_order_is_decided_in_this_method": false}, "notes_on_the_results": {"notes": ["With 2% less and more volume (steps of 0.02 in ln V), and the shape and atoms relaxed, in the same magnetic order, the pressure changes by +0.82 and −0.72 GPa, which is a bulk modulus of 38.5 GPa. Each 1% of volume changes a by 0.14%, b by 0.44% and c by 0.41%, and the angles too.", "The r²SCAN+U gap changes by −13 meV when squeezed and by +12 meV when stretched, so dE/d ln V is 0.61 eV and dE/dP is −15.8 meV per GPa.", "The gap stays direct, so the least direct gap has nearly the same slope.", "The integral of the spin density's size, which is 0.16 μB per atom, changes by +0.01% when squeezed and by −0.01% when stretched, so d ln m/d ln V is 0.00. The net moment doesn't change.", "A slope of under 1 eV in the volume is within the method's error, so even its sign is unsure.", "The remaining notes are on the crystal's structure and ground state.", "The magnetic order is undecided, since the lowest states are too close to rank with confidence.", "The gap depends on the order: in r²SCAN+U and on the same k-points, another state, with opposed spins and no net moment, has a gap that is 0.10 eV wider."]}, "run_times": {"this_property": ["r²SCAN+U relaxation in a fixed cell, 7 runs (38 atoms, 80 k-points, spin-polarised): from 2.4 min (4 steps) to 5.0 min (8 steps) on 16 vCPUs (AMD EPYC), summing to 28 min.", "r²SCAN+U single point with band energies, 3 runs (38 atoms, 80 k-points, spin-polarised): from 89 s (bands at 43 k-points) to 2.1 min (bands at 41 k-points) on 16 vCPUs, summing to 5.0 min.", "Together these used 8.8 vCPU-hours."]}}